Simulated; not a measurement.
{"formula": "YN", "space_group": "Fm-3m", "property": "barrier to an ion's migration", "of": {"ion": "Y", "charge": 3, "mechanism": "vacancy", "path": "the easiest"}, "method": {"name": "HSE06 in a supercell, on paths from nudged elastic bands in the learned potential PET-MAD", "program": "The DFT code, with UPET 0.3.1 and ASE 3.30 for the paths", "known_error": "In our tests on 21 barriers of charged defects in insulators, nearly all of them vacancies, HSE06 missed the measured one by 0.16 eV on average and was too low in 17, where r²SCAN missed by 0.13 eV; none of those had a charge of over 2, for which supercells err more; the highest of those barriers is about 2.7 eV."}, "notes": ["The barrier is the least energy, above the lowest form of one isolated vacancy, at which the hops that were found join into an endless path. The energy to make the vacancy, its binding to other defects, and zero-point motion are left out.", "The supercell has 54 atoms and repeats every 10.4 Å, with the crystal's lattice held. The vacancy is made by removing Y³⁺, against a uniform background charge, so no polaron goes with it. A real vacancy may take a lower charge than that. The lattice is r²SCAN's, and HSE06's own could give another barrier. The potential has no notion of charge, so its own energies may be those of another charge.", "The potential's own values and the size corrections come from structures that the learned potential PET-MAD relaxed and DFT didn't. The potential was trained on r²SCAN, and has no notion of charge.", "Each energy has its own size correction, for the strain between the defect and its periodic copies, which the potential finds in a cell of 324 atoms. By a sum over point charges, the charge's interaction with its copies makes the barrier too high by about 2.0 eV divided by the static permittivity, which wasn't calculated.", "HSE06 samples the supercell's whole zone with a mesh of 8 k-points.", "Fixed settings of the search for hops, unless a run says otherwise: BFGS relaxes the defect's forms to 0.015 eV/Å or for 150 steps, whichever comes first. A band starts with 5 to 9 images between its ends, and has springs of 1 eV/Å² and the improved tangent. FIRE moves it to 0.3 eV/Å or for 25 steps, and then, with its top image climbing and looser limits for the others, to 0.04 eV/Å or for 80 steps. A band that passes a resting place is split there. A top image that hasn't settled is then moved on its own, by BFGS. A hop is given up if its ends relax to other places, if over 0.12 eV/Å is left on its top image, or if an atom jumps over 2.2 Å between images. In a larger cell BFGS relaxes each form and saddle to 0.01 eV/Å or for 110 steps, with a saddle kept from moving along its band. Any band still running 120 minutes into the search is stopped, and so is any relaxation at 180 minutes.", "Fixed settings of DFT's correction of a hop: it takes up to 10 quasi-Newton steps, which start from the potential's force constants and move no atom over 0.2 Å. They end once the next is predicted to change the energy by under 0.02 eV, or 0.06 after the last that is allowed, and that change is added. A saddle whose first forces reach 0.15 eV/Å (rms) is also tested by a step off it, if any step is left. HSE06 takes its own such steps after the semilocal functional's, from that one's geometry and force constants wherever it has settled the cell."], "caution": "Some of these results are doubtful; see the notes after them.", "values": {"barrier_eV": 3.0, "path_crosses_the_crystal": "in all three directions", "hops_calculated_in_DFT": [{"between": "two Y sites", "length_Å": 3.46, "direction": "along ⟨110⟩", "saddle_above_the_lowest_form_eV": 3.0}], "neighbours_of_the_moving_ion": {"at_the_limiting_saddle": "2 N at 2.13 Å, 2 more N at 2.56 Å and 4 Y at 2.92 to 3.40 Å", "nearest_other_atom_there": "N at 3.46 Å", "nearest_N_there_had_they_not_moved": "1.78 Å", "nearest_N_when_it_is_on_its_lattice_site": "6 at 2.45 Å"}, "size_correction_in_the_barrier_eV": 0.0, "by_the_learned_potential_alone": {"barrier_eV": 3.08, "energies_along_the_limiting_hop_without_size_correction_eV": [0.0, 0.51, 1.7, 2.74, 3.08, 2.83, 1.81, 0.56, 0.0], "limiting_hop_bows_by_Å": 0.4}}, "structure": {"cell": {"a": 4.896}, "sites": [["Y", "4a", 0, 0, 0], ["N", "4b", 0.5, 0.5, 0.5]], "relaxed_in": "r²SCAN", "starting_structure": "a measured one from the Crystallography Open Database"}, "ground_state": {"method": "r²SCAN", "program": "dft", "energy_above_hull_meV_per_atom": 0, "magnetic_order": "none"}, "notes_on_the_results": {"notes": ["For the vacancy, DFT's energy is that of a structure which the potential relaxed and DFT didn't, since DFT's forces on it were already small.", "For comparison, r²SCAN by the DFT code puts the limiting saddle 3.02 eV above the same form of the vacancy, with the same correction for the cell's size, where HSE06 has 3.00. The semilocal functional's forces were already small for the vacancy, which it left as the potential had relaxed it.", "On the vacancy as the potential had relaxed it, HSE06 found forces of 0.08 eV/Å (rms), so small that the gain from relaxing was only estimated. On the saddle as r²SCAN had relaxed it, HSE06 found forces of 0.04 eV/Å (rms), so small that the gain from relaxing was only estimated.", "The potential's own barrier is rough, as any over 3 eV is, since a potential learns few cells that are so squeezed.", "In the supercell the potential has 3.08 eV for the saddle that limits its own easiest path, and on the same structures, with no atom moved, a second potential, PET-OMat, has 3.00 eV.", "The search follows a limited number of forms and hops, and can miss a lower path. Of 2 candidate hops, 1 was followed to a saddle.", "The remaining notes are on the crystal's structure and ground state.", "At its size, the gap in r²SCAN is typically 20 to 40% too narrow, by our tests, and can be under half the real one."]}, "run_times": {"this_property": ["HSE06 single point, 3 runs: from 3 s (2 atoms, 7×7×7 k-mesh) to 30 s (53 atoms, 2×2×2 k-mesh, charged cell) on 16 vCPUs (AMD EPYC), summing to 50 s.", "r²SCAN single point, 4 runs: from 4 s (2 atoms, 7×7×7 k-mesh) to 24 s (53 atoms, 2×2×2 k-mesh, charged cell) on 4 vCPUs (AMD EPYC), summing to 64 s.", "The learned potential PET-MAD, relaxations and nudged elastic bands for a vacancy's hops (53 atoms, at least 1 path, minima and saddles relaxed again with 323 atoms): 55 s on 16 vCPUs (Intel Xeon).", "The learned potential PET-MAD, finite-difference Hessian to precondition DFT's steps, 2 runs (53 atoms): 33 to 39 s each on 4 vCPUs (AMD EPYC).", "Together these used 37 vCPU-minutes."]}}